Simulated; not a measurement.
{"formula": "Y2Co3Ni", "space_group": "R-3m", "property": "magnetocrystalline anisotropy and orbital moments", "method": {"name": "r²SCAN with spin–orbit coupling, in the projected form, by second variation, summed by tetrahedra, without the spins' canting", "program": "dft", "known_error": "On 20 ferromagnetic metals in our tests, given their measured structures and orders, it had the measured easy direction for 16 and the anisotropy constant within a factor of two for 10, but another order can reverse its sign. r²SCAN has no unique form for spins that can tilt. On 60 random magnets with small cells, in the DFT code but with smearing, older PAW data and coarser k-meshes, the spin–orbit part in its multicollinear form, which we trust less, differed from the projected form's by a median of 21%, and had the other sign for 6."}, "notes": ["The anisotropy field is 2K/M, the magnetic hardness is √(K/μ₀M²), and the bound on the energy product is for a coercivity as large as that field.", "The anisotropy is for 0 K, and includes the dipolar energy. We haven't tested the orbital moments against measurements.", "The remaining notes are on the crystal's structure and ground state.", "r²SCAN puts the magnetic metals Cr, Fe and Co too low in energy beside many of their compounds, so one that has been made can seem unstable, most of all where that element is among its competing phases.", "r²SCAN can give a metal moments that are too large, or that the real one lacks, and can choose the wrong order."], "values": {"anisotropy_constant_MJ_per_m3": 0.3, "anisotropy_energy_meV_per_magnetic_atom": 0.058, "easy_axis": "c", "direction_is_clear_of_the_k_point_error": true, "anisotropy_field_T": 1.9, "magnetic_hardness_parameter": 1.59, "bound_on_the_energy_product_kJ_per_m3": 30, "spin_magnetisation_T": 0.39, "orbital_moments_μB": {"spins along c": {"Y": -0.003, "Co": 0.072, "Ni": 0.011}, "spins along a": {"Y": -0.01, "Co": 0.067, "Ni": 0.016}}}, "structure": {"cell": {"a": 4.932, "c": 13.248}, "sites": [["Y", "6c", 0, 0, 0.3806], ["Co", "9d", 0.5, 0, 0.5], ["Ni", "3a", 0, 0, 0]], "relaxed_in": "r²SCAN", "starting_structure": "a calculated one from the Alexandria database"}, "ground_state": {"method": "r²SCAN", "program": "dft", "energy_above_hull_meV_per_atom": 33, "magnetic_order": "ferromagnetic"}, "notes_on_the_results": {"notes": ["Spin–orbit coupling is added to the collinear state by second variation. In r²SCAN the spin moments within atomic spheres are Y −0.24, Co 1.57, Ni −0.19 μB.", "The easy axis is c. Spins at right angles to it, along a, cost 0.058 meV per magnetic atom more, so K = 0.298 MJ/m³, to within about 0.014 from the k-points and how they are summed.", "In meV per magnetic atom, the energy along a less that along c is made of +0.079 from spin–orbit coupling in second variation with smearing, +0.001 from removing the smearing and −0.022 from the dipolar fields between the atoms (without a sample's shape). Half the change in each element's spin–orbit energy is Y +0.003, Co +0.088, Ni −0.017. That splits what two elements cause together equally between them, and would add up to the first part if second order were exact.", "Orbital moments are means over a site's atoms, projected on orthogonalised (Löwdin) atomic orbitals, in second variation, and positive where parallel to the atom's spin.", "The dipolar part is summed over the spin density of the run without spin–orbit coupling. It leaves out each atom's field on itself, taking an atom to be all the points that lie nearest to it. With touching spheres as the atoms, it would be −0.021 meV per magnetic atom, in place of −0.022.", "In its projected form, r²SCAN sees the spin density only along the direction that is being tested, so a tilt of the spins away from that direction has no exchange field. Symmetry lets the spins cant when they lie along some of these directions. The projected form leaves out the energy of that canting, which can exceed the whole anisotropy, and reverse its sign.", "The finest k-mesh has 3,456 points. The directions' energies are summed on it by tetrahedra, which have no smearing but converge more slowly with the k-mesh. The density, the spin and orbital moments and the elements' shares have a Gaussian smearing of 0.1 eV. The PAW data and the cutoff, of 561 eV, are the defaults of the DFT code."]}, "run_times": {"this_property": ["r²SCAN single point (6 atoms, 432 k-points, spin-polarised): 13 s on 4 vCPUs (Intel Xeon).", "NumPy and SciPy, dipolar sum over the spin density: 3 s on 4 vCPUs (Intel Xeon).", "r²SCAN single point with force-theorem magnetic anisotropy, continued from the converged state (6 atoms, 432 k-points, 3,456-point k-mesh for the non-self-consistent bands, spin-polarised): 1.8 min on 4 vCPUs (Intel Xeon).", "Together these used 8.4 vCPU-minutes."]}}